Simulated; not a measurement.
{"formula": "Sc2Ni2In", "space_group": "P4/mbm", "property": "vacancy", "of": {"defect": "Sc vacancy", "ends_as": "Ni on Sc's site beside a vacancy of Ni", "charge": 0}, "method": {"name": "r²SCAN supercell, relaxed in a fixed cell", "program": "dft", "known_error": "In 25 pure metals the vacancy's energy was 0.3 eV from the measured one on average and up to 1.1 eV off; no alloy or metallic compound was checked, and of magnetic compounds only two oxides, whose O vacancies were 0.3 and 0.9 eV too high."}, "notes": ["It is in a supercell of 60 atoms that repeats every 10.1 Å.", "In the compound the chemical potential of Sc is at most its element's, and wherever it is lower, the vacancy costs less by as much.", "The remaining notes are on the crystal's structure and ground state.", "A real form can lie above another if it is made at high pressure or temperature. DFT can also misrank two forms, as r²SCAN puts rutile above anatase, and hcp Co above bcc."], "caution": "The crystal's structure or ground state is in some doubt; see the notes after the results.", "structure": {"cell": {"a": 7.143, "c": 3.31}, "sites": [["Sc", "4g", 0.1706, 0.6706, 0], ["Ni", "4h", 0.3773, 0.8773, 0.5], ["In", "2b", 0, 0, 0.5]], "relaxed_in": "r²SCAN", "starting_structure": "a calculated one from the Materials Project"}, "values": {"formation_energy_with_its_atom_put_in_its_element_eV": 2.81, "the_same_with_no_atom_moved_eV": 3.65, "element_as": "hcp Sc (space group P6_3/mmc, ferromagnetic in r²SCAN, unlike the real metal; the moments lower that metal by about 40 meV per Sc atom)", "change_of_net_moment_muB": 0.0}, "ground_state": {"method": "r²SCAN", "program": "dft", "energy_above_hull_meV_per_atom": 14, "magnetic_order": "none"}, "notes_on_the_results": {"notes": ["Relaxing moves the nearest atoms: 6 Ni by 0.11 to 2.52 Å inwards; 4 In by 0.06 Å inwards on average. One Ni atom moves into the empty site and leaves its own, so the defect is an antisite beside a vacancy of Ni. The distances that shorten by 0.4 Å or more, to under 3.6 Å, are 2 Ni–Ni from 5.20 to 2.42 Å, 1 Ni–Ni from 3.31 to 2.51 Å, 2 Ni–Ni from 4.01 to 2.52 Å, 1 Ni–Sc from 5.39 to 3.12 Å, 2 In–Ni from 4.36 to 2.98 Å, 2 Ni–Ni from 3.31 to 2.86 Å and 1 more, which may include new bonds.", "A learned potential (PET-OMat) gave DFT its first guess. It also pushed the atoms around this vacancy to look for other minima, and the lowest that it reached in that way led DFT to the form that counts. Such a search can miss a still lower one. Also relaxed: the same site from its first guess, 0.64 eV higher (its largest move is Ni's 0.25 Å and its shortest new contact is Ni–Ni at 2.89 Å). That comparison is only on the relaxation's coarser k-points.", "The remaining notes are on the crystal's structure and ground state.", "Another structure of this formula, one built by analogy with a form of Lu₂Ni₂In, in space group Cmmm, lies 9 meV per atom below the crystal."]}, "run_times": {"this_property": ["The learned potential PET-OMat, relaxations of a supercell with a vacancy (59 atoms, 1 defect position): 28 s on 16 vCPUs (AMD EPYC).", "r²SCAN relaxation in a fixed cell, 2 runs (16 k-points, 4 steps): 48 s (60 atoms) and 62 s (59 atoms) on 16 vCPUs (AMD EPYC).", "r²SCAN relaxation in a fixed cell (59 atoms, 16 k-points, 4 steps): 2.2 min on 4 vCPUs (Intel Xeon 6975P-C).", "r²SCAN single point, 3 runs (59 atoms): from 1.9 min (16 k-points, spin-polarised) to 3.2 min (147 k-points) on 16 vCPUs (AMD EPYC), summing to 7.1 min.", "r²SCAN single point, 5 runs: from 6 s (10 atoms, 96 k-points) to 3.0 min (59 atoms, 16 k-points, spin-polarised) on 4 vCPUs, summing to 7.5 min.", "Together these used 3.2 vCPU-hours.", "Its runs, timed or not, include those on the perfect crystal, but not any shared ones behind its element's energy."]}}